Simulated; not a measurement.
{"formula": "La6As2Te3Se", "space_group": "C2/m", "property": "relaxed structure and formation energy", "method": {"name": "r²SCAN+rVV10", "program": "dft"}, "notes": ["A learned potential took the relaxation's first steps, and DFT finished it. No distortion of lower symmetry was looked for, except any that an order of spins or orbitals brings, so the crystal may be unstable against one.", "The values with spin–orbit coupling rest on a further run, with no atom moved. All the others leave it out.", "The hull is built from a list of measured and predicted phases of these elements, in the same method. Most of those were relaxed by a learned potential and then loosely by DFT, which in a few left the potential's cell as it was.", "The states at the Fermi level are averaged over about 0.1 eV.", "A label such as La1 counts that element's sites, in the structure's order.", "Our list of phases has no other structure of this formula, so none was compared."], "values": {"formation_energy_eV_per_atom": -1.96, "energy_above_hull_meV_per_atom": 2, "cohesive_energy_eV_per_atom": 5.44, "band_gap_eV": 0.0, "states_at_fermi_level_per_eV_per_atom": 0.42, "unenhanced_sommerfeld_coefficient_mJ_per_K2_per_mol_of_atoms": 0.99, "density_g_per_cm3": 6.39, "volume_Å3_per_atom": 31.31, "magnetic_order": "none", "formation_energy_with_spin_orbit_eV_per_atom": -1.958, "band_gap_with_spin_orbit_eV": 0.0, "states_at_fermi_level_with_spin_orbit_per_eV_per_atom": 0.42, "dimensions_of_bonding": 3, "is_polar": false, "nearest_neighbours_Å": {"La–As": 3.01, "La–Se": 3.06, "La–Te": 3.26}, "neighbours": {"La1": "2 As at 3.03 Å, 1 Se at 3.07 Å and 3 Te (1 at 3.26 and 2 at 3.28 Å) [LaAs₂SeTe₃ octahedron, angles 85 to 94°]", "La2": "3 As (1 at 3.03 and 2 at 3.04 Å) and 3 Te at 3.28 Å [LaAs₃Te₃ octahedron, angles 84 to 94°]", "La3": "1 As at 3.01 Å, 2 Se at 3.06 Å and 3 Te (2 at 3.26 and 1 at 3.28 Å) [LaAsSe₂Te₃ octahedron, angles 85 to 93°]", "As": "6 La (1 at 3.01, 3 at 3.03 and 2 at 3.04 Å)", "Te1 and Te2": "6 La at 3.26 to 3.28 Å", "Se": "6 La (4 at 3.06 and 2 at 3.07 Å)"}, "lowest_mixture_of_other_formulas": [{"formula": "La8As3Te4Se", "space_group": "R-3m", "share_of_atoms": 0.667, "formation_energy_eV_per_atom": -1.949, "structure_is_from": "Alexandria"}, {"formula": "La4AsTe2Se", "space_group": "P2/m", "share_of_atoms": 0.333, "formation_energy_eV_per_atom": -1.989, "structure_is_from": "Alexandria"}], "energy_above_that_mixture_meV_per_atom": 2}, "structure": {"cell": {"a": 19.546, "b": 4.417, "c": 8.999, "beta": 104.73}, "sites": [["La", "4i", 0.1625, 0, 0.6008], ["La", "4i", 0.1732, 0, 0.068], ["La", "4i", 0.4929, 0, 0.262], ["As", "4i", 0.3336, 0, 0.1673], ["Te", "2a", 0, 0, 0], ["Te", "4i", 0.3342, 0, 0.6666], ["Se", "2c", 0, 0, 0.5]], "relaxed_in": "r²SCAN+rVV10", "before_relaxation": {"source": "a calculated one from the Alexandria database", "space_group": "C2/m", "cell": {"a": 19.595, "b": 4.432, "c": 9.016, "beta": 104.66}, "sites": [["La", "4i", 0.1627, 0, 0.6002], ["La", "4i", 0.173, 0, 0.0683], ["La", "4i", 0.4929, 0, 0.2614], ["As", "4i", 0.3336, 0, 0.1674], ["Te", "2a", 0, 0, 0], ["Te", "4i", 0.3343, 0, 0.6668], ["Se", "2c", 0, 0, 0.5]]}}, "notes_on_the_results": {"notes": ["Through its 2 As, 3 Te and 1 Se, La1 shares edges with 12 La, and corners with 6 La (La–As/Se/Te–La 179 to 180°). Through its 3 As and 3 Te, La2 shares edges with 12 La, and corners with 6 La (La–As/Te–La 179 to 180°). Through its 1 As, 3 Te and 2 Se, La3 shares edges with 12 La, and corners with 6 La (La–As/Se/Te–La 179 to 180°).", "The formation energy is relative to double hcp La, grey As, trigonal Te and trigonal Se.", "The relaxed crystal is itself among the listed phases, one from Alexandria.", "No lower state came from starting with parallel spins."], "on_the_method": {"known_error": "On compounds with a large volume per atom in our tests, it missed measured formation enthalpies by 0.06 eV per atom and volumes by 1.7% on average. Its competing phases and elements may have used any of our builds. Put on one zero, their energies agreed within 0.13 meV per atom in nine of ten, but about one magnetic run in fifty ended in another state."}}, "run_times": {"relaxation_and_ground_state": ["The learned potential PET-MAD, first guess at the structure, which DFT may not use (12 atoms): 11 s on 4 vCPUs (AMD EPYC).", "r²SCAN+rVV10 single point (12 atoms, 24 k-points, spin-polarised): 26 s on 4 vCPUs (AMD EPYC).", "r²SCAN+rVV10 single point, 4 runs (12 atoms): from 9 s (96 k-points, light settings) to 16 s (96 k-points, spin-polarised, light settings) on 16 vCPUs (AMD EPYC), summing to 52 s.", "r²SCAN+rVV10 relaxation (12 atoms, 108 k-points, 4 steps): 18 s on 16 vCPUs (AMD EPYC).", "r²SCAN+rVV10 single point with band energies (12 atoms, 135 k-points, bands at 196 k-points): 28 s on 16 vCPUs (AMD EPYC).", "r²SCAN+rVV10 single point with density of states (12 atoms, 80 k-points, 640-point k-mesh for the density of states): 25 s on 16 vCPUs (AMD EPYC).", "r²SCAN+rVV10+SOC single point with density of states (12 atoms, 80 k-points, 640-point k-mesh for the density of states): 1.8 min on 16 vCPUs (AMD EPYC).", "Together these used 64 vCPU-minutes."]}}